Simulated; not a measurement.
{"formula": "C12H10MnN4O10", "space_group": "C2/c", "property": "orbital make-up of the electronic states", "method": {"name": "r²SCAN+rVV10, with Löwdin's projections of the states", "program": "our DFT code", "known_error": "In our tests on 61 crystals, our DFT code and VASP agreed within 0.05 eV on a centre and 1 point on a share nine times in ten, but another choice of orbitals often changes a share by 10 to 60% of itself, and typically moves a centre by 0.1 eV, or by 0.3 for an early metal's d and 0.7 for a metal's p."}, "notes": ["Our DFT code projects the states on free atoms' orbitals, made orthogonal by Löwdin's method, and our own script averages over energy, so counts and shares are approximate.", "A shell's centre is the mean energy of the middle 80% of its filled states, over all its element's atoms, and its marks are the means around their 10% and 90% points. Its count includes its share of the bonds, so a formally empty shell has one too.", "Energies are from the valence-band top, and states are counted down to −12 eV. A shell may have gaps between its marks, so its centre is a mean and needn't be a level. Weight in a distant band can pull a mark far out, and the centre too.", "The shares of the highest filled and the lowest empty state are means over any states that are degenerate with them. Those within 0.3 eV can differ, since a flatter band nearby can outweigh that state.", "The rest of the states lies in shells that aren't named, such as most elements' outer s, or in no orbital, as between the atoms. Most metals' empty p shells aren't projected on, so their neighbours' counts and shares take in part of that weight.", "The remaining notes are on the crystal's structure and ground state.", "Without a U, the gap in r²SCAN+rVV10 of a compound with moments on an open d shell can be several times too narrow.", "r²SCAN+rVV10 can choose the wrong magnetic order, or give one to a crystal that really has none."], "caution": "Some of these results are doubtful; see the notes after them.", "values": {"filled_shells": {"Mn 3d": {"electrons_per_atom": 5.2, "centre_eV": -1.69, "lower_mark_eV": -4.7, "upper_mark_eV": -0.1}, "C 2p": {"electrons_per_atom": 2.1, "centre_eV": -6.8, "lower_mark_eV": -10.3, "upper_mark_eV": -2.8}, "O 2p": {"electrons_per_atom": 4.8, "centre_eV": -5.11, "lower_mark_eV": -9.4, "upper_mark_eV": -2.4}, "N 2p": {"electrons_per_atom": 3.3, "centre_eV": -5.69, "lower_mark_eV": -9.9, "upper_mark_eV": -2.8}, "H 1s": {"electrons_per_atom": 0.5, "centre_eV": -8.38, "lower_mark_eV": -10.8, "upper_mark_eV": -4.9}}, "shares_within_0.3_eV_of_the_valence_band_top_percent": {"Mn 3d": 62, "O 2p": 21, "N 2p": 7, "C 2p": 3, "the rest": 6}, "shares_within_0.3_eV_of_the_conduction_band_bottom_percent": {"N 2p": 46, "C 2p": 41, "O 2p": 7, "Mn 3d": 2, "the rest": 4}, "shares_of_the_highest_filled_state_percent": {"Mn 3d": 63, "O 2p": 25, "N 2p": 5, "C 2p": 2, "the rest": 5}, "shares_of_the_lowest_empty_state_percent": {"N 2p": 46, "C 2p": 40, "O 2p": 6, "Mn 3d": 4, "the rest": 4}}, "structure": {"cell": {"a": 14.279, "b": 8.247, "c": 12.837, "beta": 114.11}, "sites": [["Mn", "4e", 0, 0.0112, 0.25], ["C", "8f", 0.0085, 0.1873, 0.9542], ["C", "8f", 0.0174, 0.2754, 0.4687], ["C", "8f", 0.0568, 0.3183, 0.1514], ["C", "8f", 0.1161, 0.1336, 0.9784], ["C", "8f", 0.1599, 0.1885, 0.6743], ["C", "8f", 0.185, 0.2819, 0.5989], ["O", "8f", 0.0851, 0.2071, 0.2245], ["O", "8f", 0.0789, 0.4654, 0.1697], ["O", "8f", 0.1278, 0.0401, 0.9071], ["O", "8f", 0.1427, 0.4405, 0.872], ["O", "8f", 0.186, 0.1846, 0.0687], ["N", "8f", 0.0631, 0.1453, 0.6478], ["N", "8f", 0.1139, 0.3253, 0.4977], ["H", "8f", 0.1196, 0.516, 0.289], ["H", "8f", 0.1365, 0.4676, 0.4222], ["H", "8f", 0.2174, 0.1519, 0.7568], ["H", "8f", 0.2174, 0.3905, 0.9029], ["H", "8f", 0.2628, 0.3237, 0.6215]], "relaxed_in": "r²SCAN+rVV10", "starting_structure": "a measured one from the Crystallography Open Database"}, "ground_state": {"method": "r²SCAN+rVV10", "program": "our DFT code", "energy_above_hull_meV_per_atom": 192, "magnetic_order": "antiferromagnetic", "kind_of_order_is_decided_in_this_method": false}, "notes_on_the_results": {"notes": ["What a shell has below the lowest energy that is counted, as in the 2s bands of N, O and F, is left out, so its count can be short. That limit may run through a band here, so the marks and centres of C 2p and H 1s may depend on it.", "The remaining notes are on the crystal's structure and ground state.", "Its volume ends 5% smaller than in the measured structure from which it began. The calculation leaves out thermal and zero-point expansion.", "The magnetic order is undecided, since the lowest states are too close to rank with confidence.", "The gap depends on the order: in r²SCAN+rVV10 and on the same k-points, another state, with a net moment of 5.0 μB per formula unit, has a gap that is 0.09 eV narrower."]}, "run_times": {"this_property": ["Our DFT code, r²SCAN+rVV10 single point with density of states (74 atoms, 4×4×4 k-mesh, 9×9×9 k-mesh for the density of states, spin-polarised): 24 min on 16 vCPUs (AMD EPYC)."]}}